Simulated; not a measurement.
{"property": "capture of carriers at a defect's level", "host": "silicon", "formula": "Si", "space_group": "Fd-3m", "defect": "Au on a site of Si next to an interstitial vanadium (V, which isn't a vacancy)", "symbol": "Au_Si–V_i", "level": "(+1/0)", "series": ["Capture at the levels of Au_Si–V_i in silicon", "Capture at the (+1/0) level of Au_Si in silicon, alone and with a neighbouring defect", "Capture at the (+1/0) level of V_i in silicon, alone and with a neighbouring defect"], "method": "Every value is calculated by DFT, and not measured, in our plane-wave PAW DFT code. Each is under its method's name: the screened hybrid HSE06; DD-r²SCAN, which is r²SCAN with a share of 1/ε∞ = 0.089 of unscreened exact exchange; the middle-range hybrid HISS; or plain r²SCAN, whose gap is too narrow. The cell has 216 sites, on r²SCAN's lattice, with a shifted 2×2×2 k-mesh and smooth cutoffs centred on 360 eV (HSE06 and HISS) and 420 eV (DD-r²SCAN and r²SCAN). Each charge's start came from a search of many sites, shapes and spins in r²SCAN and HSE06, on an earlier build. HSE06 relaxed those starts. To find two states that a downhill path joins, one charge's structure is then given the other charge and relaxed. Each method relaxed both states at those spins, and followed each along the line through the minima, with closed shells kept unpolarised. Lower electronic states were searched for at both minima's structures, and not at the other points. The points take a looser SCF tolerance than the default, which moved a test's energy by under 0.2 meV. Where the carrier leaves its orbital on the defect, the difference of the two curves is extended as a straight line. Levels have Kumagai and Oba's correction (Phys. Rev. B 89, 195205), and count from that method's own band edges. Cross-sections follow Alkauskas, Yan and Van de Walle (Phys. Rev. B 90, 075202), on each method's anharmonic curves. All take HSE06's electron–phonon coupling with the bands within 26 meV of the edge, uncorrected for the cell's charge, and a point charge's Sommerfeld factor at HSE06's harmonic mean mass. That analysis is by our own code. There is no spin–orbit coupling, dispersion term, vibrational entropy or narrowing of the gap by vibrations.", "lab_check": {"result": "This kind missed most of the marks that were set before it was compared with measurements. Only its levels passed. The figures are HSE06's, mostly for Si, Ge and GaN, and no gate oxide or silicon nitride was checked.", "levels": "Passed in HSE06 and DD-r²SCAN, and missed in the other two. 55 of 57 were found, and missed by 0.13 eV on average (10% of the gap), and by up to 0.67. DD-r²SCAN's missed by 0.13, HISS's by 0.18 and r²SCAN's by 0.28. Differences within a host missed by 0.14 eV, which is 90% of their mean size, though those over 0.2 eV had the right sign in 93% of pairs. The only three in oxides (Ga₂O₃ and ZnO) were all about 0.4 eV too shallow (34 to 71% of their depth). HSE06's gaps of GaN and AlN are 8% too narrow, and the other hybrids' 5 to 16% too wide. Oxides' gaps may be further off.", "relaxation_energies": "Missed. 20 were too large by 0.17 eV on average (53% of the measured mean), as an offset and not a factor, and the other hybrids' were larger still. In GaN about 0.07 eV of that comes from how the measured ones are defined. Changes within a host were good to 28%, and those over 0.1 eV had the right sign in 96% of pairs. Ten phonon energies were 37% too low, largely as they leave out the ions beyond the cell.", "light": "Missed. All 16 energies were too low, by 0.45 eV on average (17%; DD-r²SCAN's missed by 12% and HISS's by 11%) and by up to 1.3 in ZnO, though changes over 0.2 eV within a host all had the right sign. Ten widths in GaN were within 11% on average, but their order was unreliable.", "cross_sections": "Missed badly. 30 of 44 got a value. The 16 that release under three times their relaxation energy were off by a median factor of 10, and by up to 10⁵. The other 14 were off by a median factor of about 6,000, and by up to 10¹⁰ or more, nearly all too low, as were all 7 at attractive centres.", "barriers": "Missed. The cross-sections' own had a value for only 11, which missed by 0.02 eV on average, or as much as their size. Of the 16 classical barriers on the curves, 8 were under 0.1 eV, and the rest were 0.12 to 2.3 eV. So a high barrier or a small cross-section here doesn't show that the real capture is slow."}, "known_error": "A random sample, of 69 levels of 25 defects, was repeated in HSE06 in a cell about twice as large, at one k-point. In gaps over 2 eV the levels moved by 0.3% of the gap on average, the relaxation energies by 1.5% of their mean and the barriers by 5% of theirs. In narrower gaps those were 1.3%, 7% and 27%, the last mostly in a few cases. Cross-sections typically moved under twofold, but at worst by over 10⁵ (in Ge). By the later, fuller set of those repeats, about one in nine distances between the minima, and one in seven Huang–Rhys factors, moved by 10% or more. Searching 26 crossings in all coordinates changed their barriers by about 20% of their mean, and lowered 5 by over 0.1 eV. In a small cell, VASP's HSE06 repeated 172 sums of the two relaxation energies to 0.3% of their mean in the wider gaps, and to 0.5% in the narrower. In one more it ended in another electronic state, and was 55% higher. A barrier that rests on an extended curve is rough. Searching 61 defects again, with three times the random moves, found a lower state at 7 of their 183 stable charges (4%).", "definitions": "Q is the mass-weighted distance along the straight line from the higher charge's minimum (x = 0) to the lower's (x = 1). A charge's relaxation energy is its energy at the other's structure above its own minimum. Its phonon energy is from the cell's curvature along Q about that minimum, and its Huang–Rhys factor counts the phonons in its relaxation. A barrier on the curves is the least classical energy at which the two states meet, with the carrier at its band's edge. Tunnelling or a crossing off the line can make a real activation energy far lower, and a repulsive centre's field adds to it. Marcus's is (released − λ)²/4λ, for the mean relaxation energy λ, where the two are within twofold. A capture is inverted if it releases more than the final charge's relaxation energy. Light's energies are vertical ones, between the level and that band's edge. They're given where they lie in the gap and both charges keep the carrier on the defect, and don't show that it glows. A width is at half height, for a Gaussian. It takes one vibration along the line for all those in the cell, and so is narrower than they would give wherever soft and stiff ones both take part. A cross-section is for direct capture by many phonons alone, into one final structure, and is the coefficient over √(3kT/m), with the density-of-states mass. It leaves out capture through excited or hydrogen-like states, other vibrations, Auger capture and light, so a real one can be far larger. The carrier is taken to be in its band, though many oxides trap holes by themselves. A host's atom between the sites, with an empty site beside it, has sometimes just swung aside by about 1 Å, with its bonds whole. A small v is a vacancy.", "notes_with_values_in_HSE06_unless_they_name_another_method": ["Some of these results are doubtful; see the notes after them."], "band_gap_eV": {"HSE06": 1.14, "DD-r²SCAN": 1.15, "HISS": 1.42, "r²SCAN": 0.77}, "level_above_valence_band_eV": {"HSE06": 0.28, "DD-r²SCAN": 0.29, "HISS": 0.43, "r²SCAN": 0.12}, "distance_between_the_minima_u½Å": {"HSE06": 1.53, "DD-r²SCAN": 1.25, "HISS": 1.84, "r²SCAN": 0.86}, "longest_move_of_an_atom_Å": {"HSE06": 0.08, "DD-r²SCAN": 0.06, "HISS": 0.1, "r²SCAN": 0.04}, "states": [{"charge": 1, "net_spin_μB": 1, "structure_in_HSE06": "One Au lies on a 4-fold site of Si, with 4 Si at 2.35 to 2.46 Å and 1 V at 2.61 Å. One V lies between the sites, with 9 Si at 2.44 to 2.78 Å and 1 Au at 2.61 Å. Those two atoms are 2.61 Å apart.", "relaxation_energy_eV": {"HSE06": 0.09, "DD-r²SCAN": 0.06, "HISS": 0.13, "r²SCAN": 0.03}, "phonon_energy_meV": {"HSE06": 18, "DD-r²SCAN": 19, "HISS": 18, "r²SCAN": 18}, "Huang_Rhys_factor": {"HSE06": 5.0, "DD-r²SCAN": 3.3, "HISS": 7.4, "r²SCAN": 1.4}}, {"charge": 0, "net_spin_μB": 2, "structure_in_HSE06": "One Au lies on a 4-fold site of Si, with 4 Si at 2.33 to 2.45 Å and 1 V at 2.59 Å. One V lies between the sites, with 9 Si at 2.43 to 2.76 Å and 1 Au at 2.59 Å. Those two atoms are 2.59 Å apart.", "relaxation_energy_eV": {"HSE06": 0.06, "DD-r²SCAN": 0.05, "HISS": 0.11, "r²SCAN": 0.03}, "phonon_energy_meV": {"HSE06": 18, "DD-r²SCAN": 18, "HISS": 18, "r²SCAN": 18}, "Huang_Rhys_factor": {"HSE06": 3.7, "DD-r²SCAN": 2.7, "HISS": 6.3, "r²SCAN": 1.7}}], "electron_capture": {"reaction": "Au_Si–V_i(+1) + e⁻ → Au_Si–V_i(0)", "centre": "attractive", "energy_released_eV": {"HSE06": 0.86, "DD-r²SCAN": 0.86, "HISS": 1.0, "r²SCAN": 0.65}, "barrier_rests_on_an_extended_curve_in": "HISS and r²SCAN", "barrier_on_the_curves_eV": {"HSE06": "not found, as the level stops moving", "DD-r²SCAN": "not found, as the level stops moving", "HISS": "1.5 to over 2.5, by where the extension begins", "r²SCAN": "over 2.5"}, "Marcus's_barrier_eV": {"HSE06": 1.96, "DD-r²SCAN": "over 2.5", "HISS": 1.54, "r²SCAN": "over 2.5"}, "emitted_light_eV": {"HSE06": 0.79, "DD-r²SCAN": 0.81, "HISS": 0.88, "r²SCAN": 0.62}, "its_width_at_0_K_eV": {"HSE06": 0.05, "DD-r²SCAN": 0.05, "r²SCAN": 0.06}, "absorbed_light_that_frees_the_carrier_eV": {"HSE06": 0.95, "DD-r²SCAN": 0.92, "HISS": 1.13, "r²SCAN": 0.68}, "doubts_on_the_cross_section": "An attractive centre often captures much faster through its hydrogen-like states.", "direct_multiphonon_cross_section_at_300_K_cm²": {"r²SCAN": "under 1e-24"}, "in_HSE06": {"coupling_eV_per_u½Å": 0.0082, "coupling_taken_at": "Au_Si–V_i(0)", "Sommerfeld_factor_at_300_K": 7.4}}, "hole_capture": {"reaction": "Au_Si–V_i(0) + h⁺ → Au_Si–V_i(+1)", "centre": "neutral", "energy_released_eV": {"HSE06": 0.28, "DD-r²SCAN": 0.29, "HISS": 0.43, "r²SCAN": 0.12}, "barrier_rests_on_an_extended_curve_in": "HSE06, DD-r²SCAN, HISS and r²SCAN", "barrier_on_the_curves_eV": {"HSE06": 0.12, "DD-r²SCAN": 0.34, "HISS": 0.18, "r²SCAN": 0.12}, "Marcus's_barrier_eV": {"HSE06": 0.14, "DD-r²SCAN": 0.24, "HISS": 0.18, "r²SCAN": 0.08}, "emitted_light_eV": {"HSE06": 0.19, "DD-r²SCAN": 0.22, "HISS": 0.29, "r²SCAN": 0.1}, "its_width_at_0_K_eV": {"HSE06": 0.09, "DD-r²SCAN": 0.07, "HISS": 0.11, "r²SCAN": 0.04}, "absorbed_light_that_frees_the_carrier_eV": {"HSE06": 0.35, "DD-r²SCAN": 0.33, "HISS": 0.54, "r²SCAN": 0.15}, "doubts_on_the_cross_section": "In HSE06 the capture releases over three times its relaxation energy, where one vibration gives far too little, and other routes usually take over.", "direct_multiphonon_cross_section_at_300_K_cm²": {"HSE06": 5.5e-16, "DD-r²SCAN": 7.1e-18, "HISS": 9.4e-17, "r²SCAN": 9.4e-16}, "its_range_among_the_hybrids_in_decades": 1.9, "in_HSE06": {"coupling_eV_per_u½Å": 0.014, "coupling_taken_at": "Au_Si–V_i(+1)", "Sommerfeld_factor_at_300_K": 1.0, "coefficient_at_300_K_cm³_per_s": 8.6e-09, "cross_section_cm²": {"150 K": 1.3e-16, "450 K": 1.1e-15}, "its_activation_energy_near_300_K_eV": 0.05}}, "agreement_between_methods": {"the_level_lies": {"in the gap's lower half": "HSE06, DD-r²SCAN, HISS and r²SCAN"}, "the_electron's_capture_is": {"inverted": "HSE06, DD-r²SCAN, HISS and r²SCAN"}, "the_hole's_capture_is": {"inverted": "HSE06, DD-r²SCAN, HISS and r²SCAN"}, "range_of_λ_among_the_hybrids_as_percent_of_its_mean": 80}, "atoms_in_HSE06": {"orbital_that_takes_the_carrier": "By Löwdin's projections at x = 0.5 and one k-point, which can make like atoms differ, it has 20% on V1 (mostly d), 18% on Si6 (mostly p), 8% on Si5 (mostly p) and 6% on Au1 (mostly d), and 10% on the half of the atoms that is furthest from the defect.", "bonds_and_near_distances_that_change_most_Å_from_+1_to_0": ["Si6–Si3 2.450 → 2.356", "Si3–V1 2.443 → 2.510", "Si2–V1 2.779 → 2.743", "Si5–V1 2.744 → 2.713", "Si10–V1 2.751 → 2.728", "Si5–Si4 2.451 → 2.473"], "columns": "atom | place at x = 0, in Å from the defect's middle | move to x = 1, in Å | moments at x = 0 and 1, in μB", "nearest_atoms": ["V1 | 0.80 -0.73 -0.73 | -0.03 -0.01 0.03 | 2.03 2.15", "Au1 | -0.80 0.73 0.73 | 0.04 0.07 -0.02 | -0.24 -0.13", "Si1 | -2.04 2.14 2.14 | -0.01 -0.04 0.02 | -0.11 -0.08", "Si2 | -1.98 -0.78 -0.78 | 0.01 0.01 0.04 | -0.02 0.00", "Si3 | 2.18 0.69 -2.16 | 0.00 0.04 0.00 | 0.00 0.07", "Si4 | 2.18 -2.16 0.69 | -0.01 0.02 0.01 | 0.00 0.01", "Si5 | 0.75 -0.68 2.01 | -0.05 0.02 0.00 | -0.14 -0.10", "Si6 | 0.75 2.01 -0.68 | 0.05 -0.01 -0.06 | -0.14 0.00", "Si7 | -0.69 -2.16 -2.16 | -0.01 0.01 0.00 | 0.04 0.07", "Si8 | 3.52 -0.74 -0.74 | -0.02 0.03 0.01 | 0.05 0.06", "Si9 | 0.75 -0.72 -3.48 | -0.01 0.01 0.02 | 0.05 0.06", "Si10 | 0.75 -3.48 -0.72 | -0.01 0.01 -0.01 | 0.05 0.06"]}, "curves_in_HSE06": {"columns": "x | Q in u½Å | the cell's energy in eV above its own minimum, of Au_Si–V_i(+1) | of Au_Si–V_i(0). Brackets mark a point that the curve leaves out, as one charge's electrons are changing their state there or before it, and a dash one that wasn't obtained.", "points": ["-5.42 | -8.28 | 2.600 | –", "-3.96 | -6.05 | 1.397 | (1.503)", "-2.59 | -3.95 | 0.598 | (0.691)", "-1.24 | -1.90 | 0.139 | 0.231", "0.00 | 0.00 | 0.000 | 0.065", "0.25 | 0.38 | 0.006 | 0.041", "0.50 | 0.76 | 0.023 | 0.020", "0.75 | 1.15 | 0.051 | 0.005", "1.00 | 1.53 | 0.090 | 0.000", "2.31 | 3.53 | (0.247) | 0.170", "3.42 | 5.22 | – | 0.629", "4.50 | 6.87 | – | 1.430", "5.56 | 8.50 | – | 2.639"]}, "host_crystal": {"primitive_cell_Å": ["0.0000 2.7221 -2.7221", "-2.7221 -2.7221 0.0000", "0.0000 2.7221 2.7221"], "supercell_matrix": [[-3, -6, -3], [-3, 0, 3], [-3, 0, -3]], "nearest_image_Å": 16.3, "means_over_directions_in_HSE06": {"optical_permittivity": 11.22, "static_permittivity": 11.2}, "masses_of_one_band_and_valley_in_HSE06": {"electron": {"density_of_states": 0.32, "harmonic_mean": 0.26}, "hole": {"density_of_states": 0.57, "harmonic_mean": 0.22}}}, "notes_on_the_results": {"notes_with_values_in_HSE06_unless_they_name_another_method": ["Au_Si–V_i(+1) has opposed moments, and may be a broken-symmetry stand-in for its true spin state.", "In HSE06 and DD-r²SCAN the level stops moving along the line before it reaches the conduction band. An excited state, which an extended curve may follow, or other motions could still take it there, so this doesn't show that electrons are captured slowly.", "In HISS the range of the electron's barrier includes an extension from a point at which two orbitals seem to mix, which tends to be too high.", "In HISS the carrier changes its orbital on the defect between the minima. The curves keep to one orbital, so barriers beyond that change are less sure."]}, "run_times": ["HSE06 relaxation and search for lower electronic states in our DFT code, 3 runs (217 atoms): 44 to 105 s each on one H100.", "HSE06 in our DFT code: both charges' relaxations, the points of both curves, and the searches for lower electronic states (217 atoms): 495 s on one H100.", "HSE06 relaxation of the perfect supercell, and band edges in the primitive cell, in our DFT code (216 atoms): 15 s on one H200.", "HSE06 electron–phonon couplings with the band edges in our DFT code (217 atoms): 466 s on one H100.", "DD-r²SCAN in our DFT code: both charges' relaxations, the points of both curves, and the searches for lower electronic states (217 atoms): 784 s on one H100.", "DD-r²SCAN relaxation of the perfect supercell, and band edges in the primitive cell, in our DFT code (216 atoms): 18 s on one H100.", "HISS in our DFT code: both charges' relaxations, the points of both curves, and the searches for lower electronic states (217 atoms): 588 s on one H100.", "HISS relaxation of the perfect supercell, and band edges in the primitive cell, in our DFT code (216 atoms): 27 s on one H200.", "r²SCAN in our DFT code: both charges' relaxations, the points of both curves, and the searches for lower electronic states (217 atoms): 4,785 s on 32 vCPUs (AMD EPYC 9755).", "r²SCAN relaxation of the perfect supercell, and band edges in the primitive cell, in our DFT code (216 atoms): 38 s on 32 vCPUs (AMD EPYC)."]}